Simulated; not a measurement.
{"formula": "CuN3", "space_group": "I4_1/amd", "property": "relaxed structure and ground state", "method": {"name": "r²SCAN0", "program": "dft", "in_general": "The crystal is relaxed with density functional theory in a plane-wave PAW code, using r²SCAN0, a hybrid of r²SCAN with a quarter of exact exchange, with spin. DFT starts from a learned potential's guess (PET-MAD or PET-OMat) where that lies near the starting structure, and from the starting structure too where the guess goes far. A few collinear magnetic orders are tried wherever a moment survives, and the relaxation keeps the starting symmetry unless such an order lowers it. All this is at 0 K, for perfectly ordered crystals, without zero-point energy, spin–orbit coupling, a Hubbard U or long-range dispersion forces. Here r²SCAN relaxes each crystal first and searches its magnetic orders. r²SCAN0 then relaxes it again on a coarser k-mesh, and its energy is corrected to the usual mesh by the change that r²SCAN shows between the two. In HSE06, where we tested it, that leaves an error of about 2 meV per atom in an insulator, and up to 20 in a metal. Where both functionals give a crystal no moments and a gap of over 0.15 eV, and r²SCAN shows that the coarser mesh displaces its structure, that is corrected in the same way."}, "structure": {"origin_choice": 2, "cell": {"a": 8.635, "c": 5.843}, "sites": [["Cu", "8c", 0, 0, 0], ["N", "8d", 0, 0, 0.5], ["N", "16h", 0, 0.0425, 0.6875]], "relaxed_in": "r²SCAN0", "starting_structure": "a measured one from the Crystallography Open Database", "before_relaxation": {"space_group": "I4_1/a", "origin_choice": 2, "cell": {"a": 8.653, "c": 5.594}, "sites": [["Cu", "8c", 0, 0, 0], ["N", "8d", 0, 0, 0.5], ["N", "16f", 0.077, 0.077, 0.375]]}}, "values": {"volume_Å3_per_atom": 13.61, "density_g_per_cm3": 3.22, "formation_energy_eV_per_atom": 0.612, "band_gap_eV": 3.73, "least_direct_gap_eV": 3.73, "magnetic_order": "none"}, "measured": ["The calculation began from the structure of COD 2310148 (Wilsdorf, Acta Crystallographica, 1948, doi:10.1107/S0365110X48000314)."], "notes_on_the_results": {"notes": ["Relaxed CuN₃: space group I4_1/amd, 16 atoms in the primitive cell, 13.61 Å³ per atom, 3.22 g/cm³", "The crystal began in space group I4_1/a with 16 atoms in the primitive cell, and ended within 0.03 Å of this higher symmetry.", "Neighbours: Cu has 2 N at 1.86 Å (180° apart). N1 has 2 N at 1.16 Å (180° apart). N2 has 1 N at 1.16 Å and 1 Cu at 1.86 Å (N–N–Cu 150°). The shortest Cu–Cu distance is 3.38 Å.", "The strongest bonds, judged by their lengths, form chains, and the shortest contact between those is Cu–N at 2.83 Å.", "DFT ends in this structure both from the starting structure and from a learned potential's guess.", "Formation energy: 0.612 eV per atom, from fcc Cu (space group Fm-3m) and N₂ molecules.", "Magnetism: no moments.", "r²SCAN had relaxed the crystal to 12.61 Å³ per atom.", "The first relaxation, in r²SCAN, removed the written distortion, so r²SCAN0 began without it.", "Band gap (r²SCAN0): 3.73 eV, direct, at Γ. On this structure r²SCAN's gap is 1.82 eV, and direct."]}, "run_times": {"this_calculation": ["The learned potential PET-MAD, first guess at the structure, which DFT may not use (16 atoms): 13 s on 4 vCPUs (Intel Xeon).", "r²SCAN single point, 4 runs (16 atoms): from 4 s (45 k-points) to 22 s (45 k-points, spin-polarised) on 4 vCPUs, summing to 48 s.", "r²SCAN relaxation, 3 runs (16 atoms): from 33 s (32 k-points, 9 steps) to 39 s (45 k-points, 11 steps) on 4 vCPUs (AMD EPYC), summing to 1.8 min.", "r²SCAN relaxation (16 atoms, 256 k-points, 2 steps): 6 s on 16 vCPUs (AMD EPYC).", "r²SCAN0 relaxation (16 atoms, 45 k-points, 11 steps): 4.8 min on 16 vCPUs (AMD EPYC).", "r²SCAN single point with band energies, 2 runs (16 atoms, 45 k-points): 4 s (bands at 3 k-points) and 7 s (bands at 36 k-points) on 4 vCPUs (AMD EPYC).", "r²SCAN0 single point with band energies (16 atoms, 45 k-points, bands at 1 k-point): 22 s on 16 vCPUs (AMD EPYC).", "Together these used 96 vCPU-minutes."]}}